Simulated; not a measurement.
{"material": "amorphous Ta₇₆Y₁₃Hf₁₁ oxide", "family": "amorphous high-κ oxides", "design": {"base": "Ta", "second": "Hf", "second_percent": 11, "third": "Y", "third_percent": 13, "fourth": null, "fourth_percent": 0, "nitrogen": 0}, "nominal_atomic_percent": {"Hf": 3.32, "O": 69.83, "Ta": 22.93, "Y": 3.92}, "method": "The learned potential PET-MAD-S 1.6 cooled 6 melts of about 100 atoms (starting temperature 4100 to 4500 K) at 90 to 98 K/ps, with its pressure corrected to DFT's, to 45% of their starting temperature, and then to 300 K in a few ps. r²SCAN+rVV10 then relaxed each glass's atoms and volume at 0 K. Springs kept the hot anions from pairing. So fast a quench leaves more disorder than a real glass has, and the composition may really crystallise or unmix. VASP then calculated the cells in r²SCAN+rVV10 at one k-point, without spin. A cell counts as relaxed if no force is over 0.15 eV/Å. A learned potential proposes how the ions follow a strain or a field, and directions in which it slides are pinned. That can leave one cell's modulus a fifth too high. The moduli are Voigt's averages, an upper bound. Neighbours are counted within 1.32 times the cation's usual distance to its three nearest anions, and their means are over the cations. The mean bond length averages each kind of bond's median. The formation energy is from the elements' crystals and molecules, whose runs had their own cutoff and k-meshes, with no correction. The electrons' responses are plain r²SCAN's. The spectrum is of independent electrons on a finer mesh, with the empty bands raised by HSE06's shift. Tauc's line is fitted where α is 30,000 to 200,000 per cm, and no gap is given where it ends well below the cells' lowest transitions. The index is at 633 nm, from ε∞ in a finite field, with that spectrum's dispersion.", "check_against_measurements": {"summary": "Against measurements on dense films and bulk glasses of oxides and oxynitrides, this method's mean error, and its root-mean-square error in a change, were: density 1% low and 5% (45 cases); Young's modulus 18% low and 21% (29 cases); index 1% high and 3% (34 cases); dielectric constant κ 3% low and 37% (76 cases); Tauc gap 13% low and 23% (31 cases, and 1 with no value). Over amorphous materials of all sorts, they were 1% high and 2% for 50 bond lengths, and 1% high and 13% for 53 coordination numbers. No formation energy or thermal conductivity was compared.", "properties": {"density": {"bar": "met", "least_change_taken_as_resolved": "12%"}, "Young's modulus": {"bar": "missed, with an error in a change of 21% (23% among films), against a bar of 11% and 64% for predicting no change", "least_change_taken_as_resolved": "26%"}, "refractive index": {"bar": "missed, with an error in a change of 4.1% among films, against a bar of 3.5% and 19% for predicting no change", "least_change_taken_as_resolved": "7%"}, "dielectric constant κ": {"bar": "missed, with an error in a change of 37% (45% among films), against a bar of 15% and 90% for predicting no change", "least_change_taken_as_resolved": "57%"}, "Tauc gap": {"bar": "missed, with an error in a change of 23%, against a bar of 9% and 39% for predicting no change", "least_change_taken_as_resolved": "26%"}, "mean bond length": {"bar": "missed, with an error in a change of 2.7% among films, against a bar of 2% and 22% for predicting no change", "least_change_taken_as_resolved": "4%"}, "mean coordination number": {"bar": "missed, with an error in a change of 13% (15% among films), against a bar of 10% and 69% for predicting no change", "least_change_taken_as_resolved": "17%"}}}, "density_g_per_cm3": {"mean": 7.561, "standard_error": 0.089, "cells": 6}, "youngs_modulus_gpa": {"mean": 91.634, "standard_error": 2.609, "cells": 6}, "refractive_index": {"mean": 2.072, "standard_error": 0.018, "cells": 4}, "static_dielectric_constant": {"mean": 18.134, "standard_error": 0.338, "cells": 4}, "tauc_gap_ev": {"mean": 4.809, "standard_error": 0.028, "cells": 4}, "mean_coordination": {"mean": 5.896, "standard_error": 0.046, "cells": 6}, "mean_bond_length_angstrom": {"mean": 2.036, "standard_error": 0.005, "cells": 6}, "formation_energy_ev_per_atom": {"mean": -3.195, "standard_error": 0.01, "cells": 6}, "reuss_lower_bound_on_youngs_modulus_gpa": 69.327, "neighbours": {"Hf": {"O": {"number": 6.3, "median_distance_angstrom": 2.101}}, "O": {"Hf": {"number": 0.299, "median_distance_angstrom": 2.101}, "Ta": {"number": 1.86, "median_distance_angstrom": 1.965}, "Y": {"number": 0.39, "median_distance_angstrom": 2.323}}, "Ta": {"O": {"number": 5.674, "median_distance_angstrom": 1.965}}, "Y": {"O": {"number": 6.833, "median_distance_angstrom": 2.323}}}, "spectrum": {"note": "Near and below the gap it includes the defect states that so fast a quench leaves.", "photon_energy_ev": [3.8, 4.3, 4.8, 5.3, 5.8, 6.3, 6.8, 7.3, 7.8], "epsilon_2": [0.0, 0.002, 0.049, 0.634, 2.413, 4.178, 5.095, 5.324, 5.07]}, "notes_on_the_results": {"remarks": ["HSE06's highest filled and lowest empty levels at Γ, which may be a defect's, lie 4.85, 4.80, 4.61, 4.42 eV apart in the cells. It puts the six levels on each side of the gap 1.06 eV further apart, on average, than r²SCAN does.", "Tauc's line is fitted to the cells' mean r²SCAN spectrum of independent electrons, raised by that much, where α is 30,000 to 200,000 cm⁻¹. α first reaches 10,000 cm⁻¹ at 4.90 eV and 100,000 cm⁻¹ at 5.45 eV.", "The cells' own indices are 2.056, 2.118, 2.083, 2.032, and those cells' mean density is 7.490 g/cm³."]}, "run_times": ["melt and quench on the learned potential PET-MAD-S 1.6 (with VASP's single points, to correct its pressure), 6 runs (96 to 103 atoms): 5,381 to 6,506 s each on 4 vCPUs (AMD EPYC).", "r²SCAN+rVV10 relaxation in VASP, 6 runs (96 to 103 atoms): 299 to 1,904 s each on 16 vCPUs (AMD EPYC, Intel Xeon).", "r²SCAN response to a field in VASP, 4 runs (96 to 103 atoms): 1,402 to 3,772 s each on 16 vCPUs (AMD EPYC, Intel Xeon).", "r²SCAN+rVV10 force constants in VASP, 4 runs (96 to 103 atoms): 543 to 1,105 s each on 16 vCPUs (AMD EPYC, Intel Xeon).", "r²SCAN+rVV10 elastic constants in VASP, 6 runs (96 to 103 atoms): 858 to 1,657 s each on 16 vCPUs (AMD EPYC, Intel Xeon).", "HSE06 levels in VASP, 4 runs (96 to 103 atoms): 284 to 502 s each on 16 vCPUs (AMD EPYC, Intel Xeon).", "r²SCAN optical spectrum in VASP, 4 runs (96 to 103 atoms): 467 to 1,299 s each on 16 vCPUs (AMD EPYC, Intel Xeon).", "r²SCAN response to a field in VASP (again, by damped steps, as the Born charges had missed their sum rule), 2 runs (99 to 103 atoms): 8,219 to 9,401 s each on 16 vCPUs (AMD EPYC)."]}